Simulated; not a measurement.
{"formula": "KIn(TeO3)2", "space_group": "Pnma", "property": "the band gap in LAK, TASK, mTASK or HLE17, semilocal stand-ins for a hybrid", "method": {"name": "a meta-GGA made for gaps, starting from the crystal as relaxed in r²SCAN", "program": "VASP 6.6.1", "settings": {"functional": "TASK"}, "run_in": "TASK", "in_general": "Each meta-GGA is self-consistent on the ground state's structure and magnetic order, without spin–orbit coupling. Against measured gaps, our mean signed errors for s–p semiconductors and for insulators over 4.5 eV were: TASK +0.1 and −0.5 eV, mTASK +0.4 and +0.5, LAK −0.2 and −2.4, HLE17 −0.3 and −1.7, and r²SCAN −0.6 and −2.5. All were low for oxides with empty d shells, and TASK averaged −0.7 in oxides and fluorides. VASP gives the levels, and our own scripts find the band edges. Any check in GPAW calls Libxc through a wrapper of our own for LAK and HLE17, and makes some of its PAW files afresh."}, "structure": {"cell": {"a": 13.387, "b": 5.852, "c": 8.313}, "sites": [["K", "4c", 0.129, 0.25, 0.0024], ["In", "4c", 0.4064, 0.25, 0.7891], ["Te", "4c", 0.1978, 0.25, 0.5122], ["Te", "4c", 0.4255, 0.25, 0.2137], ["O", "4c", 0.3363, 0.25, 0.5531], ["O", "4c", 0.4878, 0.25, 0.012], ["O", "8d", 0.0051, 0.5078, 0.8064], ["O", "8d", 0.2023, 0.005, 0.3676]], "relaxed_in": "r²SCAN", "starting_structure": "a measured one from the Crystallography Open Database"}, "values": {"band_gap_in_TASK_in_eV": 4.01, "excess_of_the_least_direct_gap_over_the_band_gap_in_TASK_in_eV": 0}, "notes_on_the_results": {"notes": ["Band gap in TASK, by VASP, on the structure that r²SCAN gave: 4.01 eV, direct, at Γ.", "Band gap in r²SCAN itself, by our DFT code in the ground state: 3.35 eV, direct, at Γ."]}, "run_times": {"this_calculation": ["VASP, TASK ground state and band-edge search (40 atoms, 18 k-points): 67 min on 16 vCPUs (AMD EPYC)."]}}